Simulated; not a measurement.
{"formula": "Tl2MoO2F4", "space_group": "Ama2", "property": "spin–orbit splittings at the band edges", "method": {"name": "r²SCAN with spin–orbit coupling", "program": "dft", "known_error": "In our tests on 11 semiconductors with no atom heavier than tellurium, r²SCAN's split-off energies were typically 5% under the measured ones (in Carrier and Wei, arXiv:cond-mat/0403409), while its gaps are usually too narrow, and its spin splittings have had only one test against measurement (Sakano et al., arXiv:1205.3005)."}, "notes": ["The bands, and so the gap, were made self-consistent with spin–orbit coupling, with no atom moved.", "Coordinates of k are in the reciprocal axes of the conventional cell.", "The remaining notes are on the crystal's structure and ground state.", "In a wide-gap oxide of Ti, V, Nb, Ta, Mo or W, the gap in r²SCAN is typically 0 to 15% below the measured edge of absorption, by our tests."], "structure": {"cell": {"a": 6.79, "b": 14.496, "c": 6.152}, "sites": [["Tl", "4b", 0.25, 0.0597, 0], ["Tl", "4b", 0.25, 0.2377, 0.485], ["Mo", "4b", 0.25, 0.3823, 0.9925], ["O", "8c", 0.0538, 0.3773, 0.1686], ["F", "4b", 0.25, 0.0105, 0.4376], ["F", "4b", 0.25, 0.248, 0.9466], ["F", "8c", 0.0615, 0.3742, 0.7281]], "relaxed_in": "r²SCAN", "starting_structure": "a guess, made by putting other elements into another crystal's structure, and relaxing or resizing it with learned potentials"}, "values": {"r²SCAN_gap_without_the_coupling_eV": 3.37, "r²SCAN_gap_with_the_coupling_eV": 3.35, "valence_top_at": "zone-boundary point k = (0, 0.5, 0.5)", "conduction_bottom_at": "zone-boundary point k = (0, 1, 0)", "valence_spin_splitting_meV": 0, "valence_spin_splitting_coefficient_α_eV_Å": "under 0.05", "conduction_spin_splitting_meV": 0, "conduction_spin_splitting_coefficient_α_eV_Å": "under 0.05"}, "ground_state": {"method": "r²SCAN", "program": "dft", "energy_above_hull_meV_per_atom": 0, "magnetic_order": "none"}, "notes_on_the_results": {"notes": ["Without the coupling, neither edge is a threefold level that lies clear of the other bands, so no split-off energy is given.", "Spins at the valence edge: the band's two branches lie within 1 meV of each other. Near the zone-boundary point k = (0, 0.5, 0.5) they have no splitting that is linear in k, or one with a coefficient under 0.05 eV Å. The fit gives about 0.022, which is too small to be resolved here.", "Spins at the conduction edge: the band's two branches lie within 1 meV of each other. Near the zone-boundary point k = (0, 1, 0) they have no splitting that is linear in k, or one with a coefficient under 0.05 eV Å. The fit gives about 0.037, which is too small to be resolved here."]}, "run_times": {"this_property": ["r²SCAN+SOC single point with band energies (18 atoms, 36 k-points, with a search for the band edges over many further k-points): 96 s on 16 vCPUs (Intel Xeon)."]}}